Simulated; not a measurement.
{"material": "amorphous Ti₀.₈La₀.₂O₁.₁₆N₀.₅ on 4H-SiC", "family": "amorphous insulators on GaN and silicon carbide", "design": {"channel": "4H-SiC", "host": "Ti", "guest": "La", "share": 0.2, "nitrogen": 0.3}, "what": "one periodic stack of amorphous Ti₀.₈La₀.₂O₁.₁₆N₀.₅ and 4H-SiC(0001), with two interfaces", "formula": "La7Ti29C120H24N21O49Si120", "method": "Quenched from the melt with the learned potential PET-MAD, and partly relaxed in r²SCAN with the channel's inner planes held. The barriers use this stack's line-up, HSE06 edges for the channel, and dielectric-dependent PBE0 edges for the vibrating glass. The channel is two mirrored halves, whose backs are capped with hydrogen and face each other across a gap.", "check_against_measurements": {"summary": "Barriers for holes were compared with 18 photoemission values from three groups, mostly of simple oxides on GaN. A change of insulator within one group's values was 0.63 eV off, against 1.03 eV for predicting no change, but among the metal oxides alone it was hardly better than predicting no change. Barriers for electrons failed the same check (1.6 eV off, no better than no change), and oxynitrides, the interface's own dipole and the other properties are unchecked.", "properties": {"barrier for holes": {"bar": "missed, with an error in a change of 0.63 eV, where 0.5 was allowed and predicting no change gives 1.03", "least_change_taken_as_resolved": "0.65 eV"}}, "failed": {"barrier for electrons": "an error in a change of 1.63 eV, against a bar of 0.50 and 1.60 for predicting no change"}}, "known_limit": "Against 12 measured cases on GaN and SiC, ten of this method's conduction edges were within about 0.8 eV, as often high as low. MgO's was about 3 eV too low, and that of an oxide of Al and Ti 1.5 eV too high. So a change in the barrier for electrons between insulators was no better than predicting none.", "caveats": ["By our own rule, a cell is partly crystallised if its cations' strongest Bragg peak is over half a perfect crystal's. Glassy ones have 0.15 to 0.4 of it, and some lie between.", "The hybrid's gaps of these glasses can miss those of real films by about 2 eV either way. Silica's is 9.9 eV against a measured 8.9 (Afanas'ev and Stesmans, 2000), and MgO's barriers on GaN are 2.3 eV for holes and 0.1 for electrons, against a measured 1.2 and 2.8 (Supardan and colleagues, 2019)."], "quench_ps": 13.8, "partly_crystallised": false, "strongest_bragg_peak_of_the_cations": 0.305, "barriers_ev": {"electrons": -0.67, "holes": 0.905}, "r2scan_gap_at_one_k_point_ev": 1.097, "largest_force_left_ev_angstrom": 0.228, "structure_from_learned_potential": {"lattice_angstrom": [[9.228, 5.328, 0.0], [-9.228, 5.328, 0.0], [0.0, 0.0, 43.61]], "sites_fractional": [["Si", 0.0006, 0.5032, 0.629], ["Si", 0.1662, 0.8404, 0.6295], ["Si", 0.9979, 0.9996, 0.6274], ["Si", 0.1634, 0.3332, 0.6262], ["Si", 0.3393, 0.6677, 0.6292], ["Si", 0.3305, 0.1708, 0.6309], ["Si", 0.5011, 0.5004, 0.626], ["Si", 0.6654, 0.8318, 0.627], ["Si", 0.4977, 0.0023, 0.6298], ["Si", 0.6681, 0.3373, 0.63], ["Si", 0.8338, 0.6669, 0.6283], ["Si", 0.835, 0.1702, 0.6288], ["C", 0.1711, 0.6718, 0.6163], ["C", 0.3325, 0.0048, 0.6149], ["C", 0.1648, 0.1665, 0.6139], ["C", 0.333, 0.5006, 0.6135], ["C", 0.5002, 0.8355, 0.6144], ["C", 0.4986, 0.3322, 0.6147], ["C", 0.6675, 0.6668, 0.6129], ["C", 0.8318, 0.0007, 0.6142], ["C", 0.6661, 0.1683, 0.6152], ["C", 0.8343, 0.5018, 0.6139], ["C", 0.9994, 0.8339, 0.6136], ["C", 0.9994, 0.3366, 0.6131], ["Si", 0.1676, 0.6678, 0.5715], ["Si", 0.3332, 0.0013, 0.5714], ["Si", 0.1666, 0.1662, 0.5706], ["Si", 0.3331, 0.5004, 0.5702], ["Si", 0.4997, 0.8338, 0.5708], ["Si", 0.4996, 0.3323, 0.571], ["Si", 0.6672, 0.6666, 0.5701], ["Si", 0.8329, 0.0002, 0.5706], ["Si", 0.6665, 0.1671, 0.5714], ["Si", 0.8334, 0.5, 0.5709], ["Si", 0.0001, 0.8333, 0.5705], ["Si", 0.9993, 0.3339, 0.5704], ["C", 0.1667, 0.5, 0.5563], ["C", 0.3333, 0.8333, 0.5563], ["C", 0.1667, 1.0, 0.5563], ["C", 0.3333, 0.3333, 0.5563], ["C", 0.5, 0.6667, 0.5563], ["C", 0.5, 0.1667, 0.5563], ["C", 0.6667, 0.5, 0.5563], ["C", 0.8333, 0.8333, 0.5563], ["C", 0.6667, 1.0, 0.5563], ["C", 0.8333, 0.3333, 0.5563], ["C", 0.0, 0.6667, 0.5563], ["C", 0.0, 0.1667, 0.5563], ["Si", 0.1667, 0.5, 0.5129], ["Si", 0.3333, 0.8333, 0.5129], ["Si", 0.1667, 1.0, 0.5129], ["Si", 0.3333, 0.3333, 0.5129], ["Si", 0.5, 0.6667, 0.5129], ["Si", 0.5, 0.1667, 0.5129], ["Si", 0.6667, 0.5, 0.5129], ["Si", 0.8333, 0.8333, 0.5129], ["Si", 0.6667, 1.0, 0.5129], ["Si", 0.8333, 0.3333, 0.5129], ["Si", 0.0, 0.6667, 0.5129], ["Si", 0.0, 0.1667, 0.5129], ["C", 0.1667, 0.6667, 0.4985], ["C", 0.3333, 0.0, 0.4985], ["C", 0.1667, 0.1667, 0.4985], ["C", 0.3333, 0.5, 0.4985], ["C", 0.5, 0.8333, 0.4985], ["C", 0.5, 0.3333, 0.4985], ["C", 0.6667, 0.6667, 0.4985], ["C", 0.8333, 0.0, 0.4985], ["C", 0.6667, 0.1667, 0.4985], ["C", 0.8333, 0.5, 0.4985], ["C", 0.0, 0.8333, 0.4985], ["C", 0.0, 0.3333, 0.4985], ["Si", 0.1667, 0.6667, 0.4552], ["Si", 0.3333, 0.0, 0.4552], ["Si", 0.1667, 0.1667, 0.4552], ["Si", 0.3333, 0.5, 0.4552], ["Si", 0.5, 0.8333, 0.4552], ["Si", 0.5, 0.3333, 0.4552], ["Si", 0.6667, 0.6667, 0.4552], ["Si", 0.8333, 0.0, 0.4552], ["Si", 0.6667, 0.1667, 0.4552], ["Si", 0.8333, 0.5, 0.4552], ["Si", 0.0, 0.8333, 0.4552], ["Si", 0.0, 0.3333, 0.4552], ["C", 1.0, 0.5, 0.4409], ["C", 0.1667, 0.8333, 0.4409], ["C", 0.0, 0.0, 0.4409], ["C", 0.1667, 0.3333, 0.4409], ["C", 0.3333, 0.6667, 0.4409], ["C", 0.3333, 0.1667, 0.4409], ["C", 0.5, 0.5, 0.4409], ["C", 0.6667, 0.8333, 0.4409], ["C", 0.5, 1.0, 0.4409], ["C", 0.6667, 0.3333, 0.4409], ["C", 0.8333, 0.6667, 0.4409], ["C", 0.8333, 0.1667, 0.4409], ["Si", 1.0, 0.5, 0.3975], ["Si", 0.1667, 0.8333, 0.3975], ["Si", 0.0, 0.0, 0.3975], ["Si", 0.1667, 0.3333, 0.3975], ["Si", 0.3333, 0.6667, 0.3975], ["Si", 0.3333, 0.1667, 0.3975], ["Si", 0.5, 0.5, 0.3975], ["Si", 0.6667, 0.8333, 0.3975], ["Si", 0.5, 1.0, 0.3975], ["Si", 0.6667, 0.3333, 0.3975], ["Si", 0.8333, 0.6667, 0.3975], ["Si", 0.8333, 0.1667, 0.3975], ["C", 0.1667, 0.6667, 0.383], ["C", 0.3333, 0.0, 0.383], ["C", 0.1667, 0.1667, 0.383], ["C", 0.3333, 0.5, 0.383], ["C", 0.5, 0.8333, 0.383], ["C", 0.5, 0.3333, 0.383], ["C", 0.6667, 0.6667, 0.383], ["C", 0.8333, 0.0, 0.383], ["C", 0.6667, 0.1667, 0.383], ["C", 0.8333, 0.5, 0.383], ["C", 0.0, 0.8333, 0.383], ["C", 0.0, 0.3333, 0.383], ["H", 0.1667, 0.6667, 0.3585], ["H", 0.3333, 0.0, 0.3585], ["H", 0.1667, 0.1667, 0.3585], ["H", 0.3333, 0.5, 0.3585], ["H", 0.5, 0.8333, 0.3585], ["H", 0.5, 0.3333, 0.3585], ["H", 0.6667, 0.6667, 0.3585], ["H", 0.8333, 0.0, 0.3585], ["H", 0.6667, 0.1667, 0.3585], ["H", 0.8333, 0.5, 0.3585], ["H", 0.0, 0.8333, 0.3585], ["H", 0.0, 0.3333, 0.3585], ["Si", 0.9985, 0.5026, 0.9995], ["Si", 0.1646, 0.835, 0.0002], ["Si", 0.9975, 0.0004, 0.0007], ["Si", 0.1643, 0.3316, 0.0001], ["Si", 0.331, 0.6674, 0.9988], ["Si", 0.3319, 0.1691, 0.9999], ["Si", 0.4973, 0.4995, 0.9994], ["Si", 0.6649, 0.8344, 1.0], ["Si", 0.4976, 0.0032, 0.9996], ["Si", 0.6641, 0.334, 0.0005], ["Si", 0.8327, 0.6678, 0.0003], ["Si", 0.8276, 0.1645, 0.9997], ["C", 0.1654, 0.6679, 0.0141], ["C", 0.3313, 0.0014, 0.0143], ["C", 0.1649, 0.1662, 0.015], ["C", 0.3311, 0.5005, 0.014], ["C", 0.4983, 0.8354, 0.0137], ["C", 0.4982, 0.3346, 0.0146], ["C", 0.6649, 0.6673, 0.014], ["C", 0.8307, 0.0001, 0.0146], ["C", 0.664, 0.1674, 0.0147], ["C", 0.8318, 0.5007, 0.0145], ["C", 0.9983, 0.834, 0.0148], ["C", 0.9967, 0.3334, 0.0132], ["Si", 0.1666, 0.6668, 0.0574], ["Si", 0.3331, 0.0003, 0.0576], ["Si", 0.1666, 0.1666, 0.0578], ["Si", 0.333, 0.5001, 0.0574], ["Si", 0.4996, 0.8337, 0.0573], ["Si", 0.4996, 0.3336, 0.0577], ["Si", 0.6663, 0.6667, 0.0575], ["Si", 0.8327, 1.0, 0.0578], ["Si", 0.6661, 0.1666, 0.0577], ["Si", 0.8332, 0.5002, 0.0577], ["Si", 0.9998, 0.8334, 0.0579], ["Si", 0.9994, 0.3334, 0.0572], ["C", 0.1667, 0.5, 0.072], ["C", 0.3333, 0.8333, 0.072], ["C", 0.1667, 1.0, 0.072], ["C", 0.3333, 0.3333, 0.072], ["C", 0.5, 0.6667, 0.072], ["C", 0.5, 0.1667, 0.072], ["C", 0.6667, 0.5, 0.072], ["C", 0.8333, 0.8333, 0.072], ["C", 0.6667, 1.0, 0.072], ["C", 0.8333, 0.3333, 0.072], ["C", 0.0, 0.6667, 0.072], ["C", 0.0, 0.1667, 0.072], ["Si", 0.1667, 0.5, 0.1155], ["Si", 0.3333, 0.8333, 0.1155], ["Si", 0.1667, 1.0, 0.1155], ["Si", 0.3333, 0.3333, 0.1155], ["Si", 0.5, 0.6667, 0.1155], ["Si", 0.5, 0.1667, 0.1155], ["Si", 0.6667, 0.5, 0.1155], ["Si", 0.8333, 0.8333, 0.1155], ["Si", 0.6667, 1.0, 0.1155], ["Si", 0.8333, 0.3333, 0.1155], ["Si", 0.0, 0.6667, 0.1155], ["Si", 0.0, 0.1667, 0.1155], ["C", 0.1667, 0.6667, 0.1299], ["C", 0.3333, 0.0, 0.1299], ["C", 0.1667, 0.1667, 0.1299], ["C", 0.3333, 0.5, 0.1299], ["C", 0.5, 0.8333, 0.1299], ["C", 0.5, 0.3333, 0.1299], ["C", 0.6667, 0.6667, 0.1299], ["C", 0.8333, 0.0, 0.1299], ["C", 0.6667, 0.1667, 0.1299], ["C", 0.8333, 0.5, 0.1299], ["C", 0.0, 0.8333, 0.1299], ["C", 0.0, 0.3333, 0.1299], ["Si", 0.1667, 0.6667, 0.1732], ["Si", 0.3333, 0.0, 0.1732], ["Si", 0.1667, 0.1667, 0.1732], ["Si", 0.3333, 0.5, 0.1732], ["Si", 0.5, 0.8333, 0.1732], ["Si", 0.5, 0.3333, 0.1732], ["Si", 0.6667, 0.6667, 0.1732], ["Si", 0.8333, 0.0, 0.1732], ["Si", 0.6667, 0.1667, 0.1732], ["Si", 0.8333, 0.5, 0.1732], ["Si", 0.0, 0.8333, 0.1732], ["Si", 0.0, 0.3333, 0.1732], ["C", 1.0, 0.5, 0.1875], ["C", 0.1667, 0.8333, 0.1875], ["C", 0.0, 0.0, 0.1875], ["C", 0.1667, 0.3333, 0.1875], ["C", 0.3333, 0.6667, 0.1875], ["C", 0.3333, 0.1667, 0.1875], ["C", 0.5, 0.5, 0.1875], ["C", 0.6667, 0.8333, 0.1875], ["C", 0.5, 1.0, 0.1875], ["C", 0.6667, 0.3333, 0.1875], ["C", 0.8333, 0.6667, 0.1875], ["C", 0.8333, 0.1667, 0.1875], ["Si", 1.0, 0.5, 0.2309], ["Si", 0.1667, 0.8333, 0.2309], ["Si", 0.0, 0.0, 0.2309], ["Si", 0.1667, 0.3333, 0.2309], ["Si", 0.3333, 0.6667, 0.2309], ["Si", 0.3333, 0.1667, 0.2309], ["Si", 0.5, 0.5, 0.2309], ["Si", 0.6667, 0.8333, 0.2309], ["Si", 0.5, 1.0, 0.2309], ["Si", 0.6667, 0.3333, 0.2309], ["Si", 0.8333, 0.6667, 0.2309], ["Si", 0.8333, 0.1667, 0.2309], ["C", 0.1667, 0.6667, 0.2454], ["C", 0.3333, 0.0, 0.2454], ["C", 0.1667, 0.1667, 0.2454], ["C", 0.3333, 0.5, 0.2454], ["C", 0.5, 0.8333, 0.2454], ["C", 0.5, 0.3333, 0.2454], ["C", 0.6667, 0.6667, 0.2454], ["C", 0.8333, 0.0, 0.2454], ["C", 0.6667, 0.1667, 0.2454], ["C", 0.8333, 0.5, 0.2454], ["C", 0.0, 0.8333, 0.2454], ["C", 0.0, 0.3333, 0.2454], ["H", 0.1667, 0.6667, 0.2699], ["H", 0.3333, 0.0, 0.2699], ["H", 0.1667, 0.1667, 0.2699], ["H", 0.3333, 0.5, 0.2699], ["H", 0.5, 0.8333, 0.2699], ["H", 0.5, 0.3333, 0.2699], ["H", 0.6667, 0.6667, 0.2699], ["H", 0.8333, 0.0, 0.2699], ["H", 0.6667, 0.1667, 0.2699], ["H", 0.8333, 0.5, 0.2699], ["H", 0.0, 0.8333, 0.2699], ["H", 0.0, 0.3333, 0.2699], ["O", 0.9884, 0.9856, 0.6654], ["O", 0.8046, 0.3395, 0.9113], ["N", 0.9879, 0.9968, 0.9613], ["Ti", 0.9883, 0.3452, 0.6894], ["O", 0.5786, 0.9024, 0.7872], ["O", 0.8261, 0.8554, 0.7718], ["La", 0.4675, 0.8767, 0.8746], ["O", 0.6972, 0.0327, 0.9088], ["O", 0.4313, 0.9818, 0.8222], ["Ti", 0.9868, 0.8338, 0.9324], ["Ti", 0.5671, 0.6202, 0.864], ["Ti", 0.1688, 0.0186, 0.6955], ["O", 0.1753, 0.4463, 0.714], ["O", 0.9992, 0.5172, 0.9617], ["Ti", 0.7617, 0.6845, 0.748], ["O", 0.7543, 0.6707, 0.8548], ["O", 0.5171, 0.4209, 0.8575], ["O", 0.0345, 0.3659, 0.7686], ["O", 0.2895, 0.9965, 0.722], ["Ti", 0.8435, 0.2446, 0.7551], ["O", 0.3147, 0.4661, 0.7887], ["O", 0.6636, 0.811, 0.6649], ["N", 0.6668, 0.3365, 0.9609], ["O", 0.3046, 0.8447, 0.9126], ["N", 0.1213, 0.6508, 0.7464], ["Ti", 0.1597, 0.1714, 0.9373], ["Ti", 0.4096, 0.6952, 0.7973], ["N", 0.176, 0.5452, 0.9041], ["Ti", 0.6668, 0.3895, 0.7829], ["O", 0.2417, 0.1353, 0.8392], ["N", 0.6307, 0.5619, 0.7785], ["N", 0.8277, 0.0697, 0.7403], ["O", 0.6695, 0.4837, 0.9115], ["O", 0.4986, 0.5078, 0.6638], ["O", 0.8617, 0.5106, 0.794], ["N", 0.6654, 0.7437, 0.7201], ["Ti", 0.6373, 0.8937, 0.7469], ["Ti", 0.8224, 0.4967, 0.9367], ["Ti", 0.507, 0.6377, 0.691], ["Ti", 0.4978, 0.668, 0.9408], ["N", 0.3334, 0.6686, 0.9594], ["N", 0.495, 0.1571, 0.9107], ["N", 0.9984, 0.5035, 0.6686], ["O", 0.4957, 0.021, 0.9617], ["O", 0.8537, 0.182, 0.6658], ["N", 0.3344, 0.1765, 0.9602], ["O", 0.6607, 0.8309, 0.9616], ["Ti", 0.4459, 0.458, 0.7625], ["O", 0.0736, 0.0914, 0.7845], ["O", 0.8192, 0.1802, 0.7991], ["Ti", 0.3368, 0.0161, 0.9334], ["O", 0.1591, 0.9959, 0.9163], ["O", 0.7719, 0.5361, 0.7295], ["O", 0.9141, 0.0574, 0.8481], ["Ti", 0.8417, 0.0068, 0.9347], ["O", 0.8045, 0.1428, 0.9624], ["La", 0.2783, 0.7822, 0.7033], ["Ti", 0.2641, 0.3139, 0.6961], ["O", 0.6763, 0.096, 0.8529], ["O", 0.964, 0.8713, 0.7213], ["O", 0.4843, 0.9967, 0.6668], ["Ti", 0.3312, 0.2834, 0.8659], ["N", 0.8361, 0.6725, 0.6681], ["Ti", 0.8335, 0.8229, 0.6867], ["O", 0.9725, 0.3249, 0.8637], ["Ti", 0.176, 0.6632, 0.9336], ["O", 0.8435, 0.6687, 0.9625], ["N", 0.8504, 0.3374, 0.7167], ["N", 0.6734, 0.3539, 0.669], ["N", 0.3098, 0.1804, 0.671], ["O", 0.1596, 0.3119, 0.963], ["Ti", 0.0617, 0.6556, 0.7862], ["O", 0.4467, 0.2915, 0.7692], ["N", 0.1428, 0.1604, 0.7194], ["O", 0.164, 0.839, 0.9624], ["La", 0.5551, 0.1654, 0.7065], ["N", 0.4971, 0.501, 0.9597], ["Ti", 0.6571, 0.1761, 0.933], ["La", 0.8955, 0.8637, 0.8219], ["O", 0.2456, 0.3899, 0.8563], ["O", 0.527, 0.9341, 0.724], ["La", 0.073, 0.2821, 0.8152], ["O", 0.3687, 0.669, 0.6676], ["Ti", 0.1964, 0.5293, 0.7526], ["Ti", 0.6294, 0.0999, 0.813], ["O", 0.6181, 0.2828, 0.8185], ["O", 0.4106, 0.6705, 0.7523], ["Ti", 0.8269, 0.4919, 0.6909], ["O", 0.5043, 0.7077, 0.8359], ["N", 0.3045, 0.3084, 0.9084], ["O", 0.6523, 0.2248, 0.7623], ["O", 0.1645, 0.8596, 0.6672], ["La", 0.2962, 0.0588, 0.7944], ["Ti", 0.4878, 0.3507, 0.9341], ["Ti", 0.1383, 0.3715, 0.893], ["O", 0.4286, 0.4609, 0.7185], ["La", 0.7428, 0.4277, 0.8643], ["O", 0.1552, 0.331, 0.6637], ["Ti", 0.8552, 0.1382, 0.8765], ["Ti", 0.9786, 0.03, 0.7479], ["N", 0.9919, 0.1677, 0.9108], ["O", 0.0768, 0.8268, 0.7985], ["N", 0.5249, 0.6928, 0.8986], ["O", 0.982, 0.6648, 0.9153], ["O", 0.8564, 0.8629, 0.9124], ["N", 0.2249, 0.6511, 0.8025]]}, "structure_after_r2scan": {"lattice_angstrom": [[9.228, 5.328, 0.0], [-9.228, 5.328, 0.0], [0.0, 0.0, 43.61]], "sites_fractional": [["Si", 0.9992, 0.4997, 0.6292], ["Si", 0.1657, 0.8372, 0.629], ["Si", 0.997, 0.9964, 0.6273], ["Si", 0.1623, 0.3292, 0.6258], ["Si", 0.3396, 0.6641, 0.6289], ["Si", 0.3293, 0.1672, 0.6306], ["Si", 0.5008, 0.4979, 0.6252], ["Si", 0.6655, 0.8293, 0.6273], ["Si", 0.4969, 0.9987, 0.63], ["Si", 0.6666, 0.3325, 0.6306], ["Si", 0.8327, 0.6631, 0.6286], ["Si", 0.8344, 0.1662, 0.6287], ["C", 0.1704, 0.6684, 0.6166], ["C", 0.3324, 0.0018, 0.6148], ["C", 0.1639, 0.1632, 0.6136], ["C", 0.3321, 0.4973, 0.6132], ["C", 0.5003, 0.8329, 0.6146], ["C", 0.4987, 0.3296, 0.6146], ["C", 0.6676, 0.6651, 0.6129], ["C", 0.8313, 0.9978, 0.6141], ["C", 0.6655, 0.1649, 0.6154], ["C", 0.8328, 0.4982, 0.6142], ["C", 0.9984, 0.8306, 0.6136], ["C", 0.9986, 0.334, 0.6131], ["Si", 0.1676, 0.6671, 0.5715], ["Si", 0.3332, 0.0009, 0.5713], ["Si", 0.1663, 0.1654, 0.5705], ["Si", 0.3329, 0.4999, 0.5701], ["Si", 0.5, 0.8336, 0.5709], ["Si", 0.4996, 0.3316, 0.571], ["Si", 0.6675, 0.6666, 0.5701], ["Si", 0.8327, 0.9996, 0.5707], ["Si", 0.6663, 0.1666, 0.5716], ["Si", 0.833, 0.4994, 0.571], ["Si", 0.9997, 0.8326, 0.5706], ["Si", 0.9991, 0.3336, 0.5704], ["C", 0.1667, 0.5, 0.5563], ["C", 0.3333, 0.8333, 0.5563], ["C", 0.1667, 1.0, 0.5563], ["C", 0.3333, 0.3333, 0.5563], ["C", 0.5, 0.6667, 0.5563], ["C", 0.5, 0.1667, 0.5563], ["C", 0.6667, 0.5, 0.5563], ["C", 0.8333, 0.8333, 0.5563], ["C", 0.6667, 1.0, 0.5563], ["C", 0.8333, 0.3333, 0.5563], ["C", 0.0, 0.6667, 0.5563], ["C", 0.0, 0.1667, 0.5563], ["Si", 0.1667, 0.5, 0.5129], ["Si", 0.3333, 0.8333, 0.5129], ["Si", 0.1667, 1.0, 0.5129], ["Si", 0.3333, 0.3333, 0.5129], ["Si", 0.5, 0.6667, 0.5129], ["Si", 0.5, 0.1667, 0.5129], ["Si", 0.6667, 0.5, 0.5129], ["Si", 0.8333, 0.8333, 0.5129], ["Si", 0.6667, 1.0, 0.5129], ["Si", 0.8333, 0.3333, 0.5129], ["Si", 0.0, 0.6667, 0.5129], ["Si", 0.0, 0.1667, 0.5129], ["C", 0.1667, 0.6667, 0.4985], ["C", 0.3333, 0.0, 0.4985], ["C", 0.1667, 0.1667, 0.4985], ["C", 0.3333, 0.5, 0.4985], ["C", 0.5, 0.8333, 0.4985], ["C", 0.5, 0.3333, 0.4985], ["C", 0.6667, 0.6667, 0.4985], ["C", 0.8333, 0.0, 0.4985], ["C", 0.6667, 0.1667, 0.4985], ["C", 0.8333, 0.5, 0.4985], ["C", 0.0, 0.8333, 0.4985], ["C", 0.0, 0.3333, 0.4985], ["Si", 0.1667, 0.6667, 0.4552], ["Si", 0.3333, 0.0, 0.4552], ["Si", 0.1667, 0.1667, 0.4552], ["Si", 0.3333, 0.5, 0.4552], ["Si", 0.5, 0.8333, 0.4552], ["Si", 0.5, 0.3333, 0.4552], ["Si", 0.6667, 0.6667, 0.4552], ["Si", 0.8333, 0.0, 0.4552], ["Si", 0.6667, 0.1667, 0.4552], ["Si", 0.8333, 0.5, 0.4552], ["Si", 0.0, 0.8333, 0.4552], ["Si", 0.0, 0.3333, 0.4552], ["C", 1.0, 0.5, 0.4409], ["C", 0.1667, 0.8333, 0.4409], ["C", 0.0, 0.0, 0.4409], ["C", 0.1667, 0.3333, 0.4409], ["C", 0.3333, 0.6667, 0.4409], ["C", 0.3333, 0.1667, 0.4409], ["C", 0.5, 0.5, 0.4409], ["C", 0.6667, 0.8333, 0.4409], ["C", 0.5, 1.0, 0.4409], ["C", 0.6667, 0.3333, 0.4409], ["C", 0.8333, 0.6667, 0.4409], ["C", 0.8333, 0.1667, 0.4409], ["Si", 1.0, 0.5, 0.3975], ["Si", 0.1667, 0.8333, 0.3975], ["Si", 0.0, 0.0, 0.3975], ["Si", 0.1667, 0.3333, 0.3975], ["Si", 0.3333, 0.6667, 0.3975], ["Si", 0.3333, 0.1667, 0.3975], ["Si", 0.5, 0.5, 0.3975], ["Si", 0.6667, 0.8333, 0.3975], ["Si", 0.5, 1.0, 0.3975], ["Si", 0.6667, 0.3333, 0.3975], ["Si", 0.8333, 0.6667, 0.3975], ["Si", 0.8333, 0.1667, 0.3975], ["C", 0.1667, 0.6667, 0.383], ["C", 0.3333, 0.0, 0.383], ["C", 0.1667, 0.1667, 0.383], ["C", 0.3333, 0.5, 0.383], ["C", 0.5, 0.8333, 0.383], ["C", 0.5, 0.3333, 0.383], ["C", 0.6667, 0.6667, 0.383], ["C", 0.8333, 0.0, 0.383], ["C", 0.6667, 0.1667, 0.383], ["C", 0.8333, 0.5, 0.383], ["C", 0.0, 0.8333, 0.383], ["C", 0.0, 0.3333, 0.383], ["H", 0.1667, 0.6667, 0.3585], ["H", 0.3333, 0.0, 0.3585], ["H", 0.1667, 0.1667, 0.3585], ["H", 0.3333, 0.5, 0.3585], ["H", 0.5, 0.8333, 0.3585], ["H", 0.5, 0.3333, 0.3585], ["H", 0.6667, 0.6667, 0.3585], ["H", 0.8333, 0.0, 0.3585], ["H", 0.6667, 0.1667, 0.3585], ["H", 0.8333, 0.5, 0.3585], ["H", 0.0, 0.8333, 0.3585], ["H", 0.0, 0.3333, 0.3585], ["Si", 0.0017, 0.5031, 0.9994], ["Si", 0.1675, 0.8351, 0.0], ["Si", 0.9998, 0.0009, 0.0006], ["Si", 0.1667, 0.332, 0.0002], ["Si", 0.3339, 0.6682, 0.9993], ["Si", 0.3346, 0.1691, 0.0001], ["Si", 0.4996, 0.5002, 0.9997], ["Si", 0.6672, 0.8348, 0.0001], ["Si", 0.5, 0.0035, 0.9997], ["Si", 0.6671, 0.3349, 0.0003], ["Si", 0.8354, 0.6683, 0.0002], ["Si", 0.8297, 0.1645, 0.9997], ["C", 0.1676, 0.6683, 0.0141], ["C", 0.3336, 0.0013, 0.0142], ["C", 0.1671, 0.1667, 0.015], ["C", 0.333, 0.5007, 0.0141], ["C", 0.5009, 0.8362, 0.0137], ["C", 0.5008, 0.335, 0.0146], ["C", 0.6675, 0.6679, 0.0139], ["C", 0.8329, 0.0005, 0.0145], ["C", 0.6664, 0.1678, 0.0145], ["C", 0.8346, 0.5014, 0.0143], ["C", 0.0009, 0.8344, 0.0145], ["C", 0.9988, 0.3336, 0.013], ["Si", 0.1669, 0.6668, 0.0575], ["Si", 0.3333, 0.0002, 0.0576], ["Si", 0.1668, 0.1664, 0.0579], ["Si", 0.3332, 0.5, 0.0574], ["Si", 0.5, 0.8339, 0.0574], ["Si", 0.5, 0.3336, 0.0577], ["Si", 0.6667, 0.6667, 0.0575], ["Si", 0.833, 0.9999, 0.0578], ["Si", 0.6665, 0.1667, 0.0577], ["Si", 0.8336, 0.5001, 0.0576], ["Si", 0.0002, 0.8335, 0.0577], ["Si", 0.9995, 0.3333, 0.0571], ["C", 0.1667, 0.5, 0.072], ["C", 0.3333, 0.8333, 0.072], ["C", 0.1667, 1.0, 0.072], ["C", 0.3333, 0.3333, 0.072], ["C", 0.5, 0.6667, 0.072], ["C", 0.5, 0.1667, 0.072], ["C", 0.6667, 0.5, 0.072], ["C", 0.8333, 0.8333, 0.072], ["C", 0.6667, 1.0, 0.072], ["C", 0.8333, 0.3333, 0.072], ["C", 0.0, 0.6667, 0.072], ["C", 0.0, 0.1667, 0.072], ["Si", 0.1667, 0.5, 0.1155], ["Si", 0.3333, 0.8333, 0.1155], ["Si", 0.1667, 1.0, 0.1155], ["Si", 0.3333, 0.3333, 0.1155], ["Si", 0.5, 0.6667, 0.1155], ["Si", 0.5, 0.1667, 0.1155], ["Si", 0.6667, 0.5, 0.1155], ["Si", 0.8333, 0.8333, 0.1155], ["Si", 0.6667, 1.0, 0.1155], ["Si", 0.8333, 0.3333, 0.1155], ["Si", 0.0, 0.6667, 0.1155], ["Si", 0.0, 0.1667, 0.1155], ["C", 0.1667, 0.6667, 0.1299], ["C", 0.3333, 0.0, 0.1299], ["C", 0.1667, 0.1667, 0.1299], ["C", 0.3333, 0.5, 0.1299], ["C", 0.5, 0.8333, 0.1299], ["C", 0.5, 0.3333, 0.1299], ["C", 0.6667, 0.6667, 0.1299], ["C", 0.8333, 0.0, 0.1299], ["C", 0.6667, 0.1667, 0.1299], ["C", 0.8333, 0.5, 0.1299], ["C", 0.0, 0.8333, 0.1299], ["C", 0.0, 0.3333, 0.1299], ["Si", 0.1667, 0.6667, 0.1732], ["Si", 0.3333, 0.0, 0.1732], ["Si", 0.1667, 0.1667, 0.1732], ["Si", 0.3333, 0.5, 0.1732], ["Si", 0.5, 0.8333, 0.1732], ["Si", 0.5, 0.3333, 0.1732], ["Si", 0.6667, 0.6667, 0.1732], ["Si", 0.8333, 0.0, 0.1732], ["Si", 0.6667, 0.1667, 0.1732], ["Si", 0.8333, 0.5, 0.1732], ["Si", 0.0, 0.8333, 0.1732], ["Si", 0.0, 0.3333, 0.1732], ["C", 1.0, 0.5, 0.1875], ["C", 0.1667, 0.8333, 0.1875], ["C", 0.0, 0.0, 0.1875], ["C", 0.1667, 0.3333, 0.1875], ["C", 0.3333, 0.6667, 0.1875], ["C", 0.3333, 0.1667, 0.1875], ["C", 0.5, 0.5, 0.1875], ["C", 0.6667, 0.8333, 0.1875], ["C", 0.5, 1.0, 0.1875], ["C", 0.6667, 0.3333, 0.1875], ["C", 0.8333, 0.6667, 0.1875], ["C", 0.8333, 0.1667, 0.1875], ["Si", 1.0, 0.5, 0.2309], ["Si", 0.1667, 0.8333, 0.2309], ["Si", 0.0, 0.0, 0.2309], ["Si", 0.1667, 0.3333, 0.2309], ["Si", 0.3333, 0.6667, 0.2309], ["Si", 0.3333, 0.1667, 0.2309], ["Si", 0.5, 0.5, 0.2309], ["Si", 0.6667, 0.8333, 0.2309], ["Si", 0.5, 1.0, 0.2309], ["Si", 0.6667, 0.3333, 0.2309], ["Si", 0.8333, 0.6667, 0.2309], ["Si", 0.8333, 0.1667, 0.2309], ["C", 0.1667, 0.6667, 0.2454], ["C", 0.3333, 0.0, 0.2454], ["C", 0.1667, 0.1667, 0.2454], ["C", 0.3333, 0.5, 0.2454], ["C", 0.5, 0.8333, 0.2454], ["C", 0.5, 0.3333, 0.2454], ["C", 0.6667, 0.6667, 0.2454], ["C", 0.8333, 0.0, 0.2454], ["C", 0.6667, 0.1667, 0.2454], ["C", 0.8333, 0.5, 0.2454], ["C", 0.0, 0.8333, 0.2454], ["C", 0.0, 0.3333, 0.2454], ["H", 0.1667, 0.6667, 0.2699], ["H", 0.3333, 0.0, 0.2699], ["H", 0.1667, 0.1667, 0.2699], ["H", 0.3333, 0.5, 0.2699], ["H", 0.5, 0.8333, 0.2699], ["H", 0.5, 0.3333, 0.2699], ["H", 0.6667, 0.6667, 0.2699], ["H", 0.8333, 0.0, 0.2699], ["H", 0.6667, 0.1667, 0.2699], ["H", 0.8333, 0.5, 0.2699], ["H", 0.0, 0.8333, 0.2699], ["H", 0.0, 0.3333, 0.2699], ["O", 0.9864, 0.9794, 0.6653], ["O", 0.8144, 0.342, 0.9118], ["N", 0.994, 0.9982, 0.961], ["Ti", 0.9893, 0.3373, 0.6888], ["O", 0.5619, 0.8222, 0.785], ["O", 0.8728, 0.8345, 0.7749], ["La", 0.4874, 0.8841, 0.8747], ["O", 0.7054, 0.0338, 0.9074], ["O", 0.4699, 0.9916, 0.818], ["Ti", 0.9936, 0.837, 0.9328], ["Ti", 0.5817, 0.6205, 0.8657], ["Ti", 0.1685, 0.0107, 0.695], ["O", 0.1769, 0.442, 0.7116], ["O", 0.0055, 0.5187, 0.9615], ["Ti", 0.777, 0.6793, 0.7483], ["O", 0.7676, 0.6761, 0.8539], ["O", 0.5242, 0.4194, 0.8599], ["O", 0.0433, 0.3276, 0.765], ["O", 0.2882, 0.9845, 0.721], ["Ti", 0.8463, 0.2201, 0.7554], ["O", 0.3489, 0.4319, 0.7957], ["O", 0.6653, 0.8071, 0.6654], ["N", 0.6701, 0.3384, 0.9605], ["O", 0.3175, 0.8465, 0.9113], ["N", 0.1205, 0.6443, 0.7478], ["Ti", 0.1701, 0.1725, 0.9387], ["Ti", 0.4035, 0.6388, 0.7994], ["N", 0.1929, 0.5489, 0.9049], ["Ti", 0.6908, 0.4036, 0.7777], ["O", 0.2465, 0.1222, 0.8414], ["N", 0.6372, 0.5539, 0.7769], ["N", 0.8224, 0.0383, 0.7433], ["O", 0.6768, 0.4863, 0.9115], ["O", 0.5015, 0.5041, 0.6629], ["O", 0.8783, 0.5153, 0.7949], ["N", 0.6679, 0.7288, 0.721], ["Ti", 0.6272, 0.8658, 0.7464], ["Ti", 0.8339, 0.5037, 0.936], ["Ti", 0.5086, 0.629, 0.6903], ["Ti", 0.5039, 0.6699, 0.9412], ["N", 0.3396, 0.6712, 0.9597], ["N", 0.5023, 0.1587, 0.9106], ["N", 0.9945, 0.4981, 0.6692], ["O", 0.4998, 0.0221, 0.9616], ["O", 0.8538, 0.1748, 0.6656], ["N", 0.3394, 0.176, 0.9602], ["O", 0.6639, 0.8308, 0.9617], ["Ti", 0.4518, 0.4452, 0.7603], ["O", 0.0903, 0.0869, 0.7862], ["O", 0.8294, 0.1748, 0.8001], ["Ti", 0.3447, 0.016, 0.933], ["O", 0.1656, 0.9967, 0.9162], ["O", 0.7798, 0.5155, 0.7337], ["O", 0.9055, 0.0556, 0.8489], ["Ti", 0.8499, 0.0106, 0.934], ["O", 0.8065, 0.142, 0.9622], ["La", 0.2663, 0.7653, 0.7018], ["Ti", 0.2622, 0.3048, 0.6954], ["O", 0.6966, 0.1555, 0.8555], ["O", 0.9674, 0.8622, 0.7203], ["O", 0.4821, 0.9905, 0.6671], ["Ti", 0.3383, 0.277, 0.8675], ["N", 0.833, 0.6631, 0.669], ["Ti", 0.8354, 0.8175, 0.6869], ["O", 0.9907, 0.3363, 0.8642], ["Ti", 0.1863, 0.6646, 0.9335], ["O", 0.8499, 0.6703, 0.9624], ["N", 0.8543, 0.322, 0.7175], ["N", 0.6716, 0.3442, 0.6701], ["N", 0.3081, 0.173, 0.6708], ["O", 0.1654, 0.3128, 0.9631], ["Ti", 0.0789, 0.652, 0.7889], ["O", 0.4666, 0.2817, 0.7606], ["N", 0.1431, 0.1512, 0.7197], ["O", 0.1701, 0.8394, 0.962], ["La", 0.5469, 0.1493, 0.7079], ["N", 0.5031, 0.5028, 0.9597], ["Ti", 0.6644, 0.1813, 0.934], ["La", 0.9454, 0.8787, 0.8273], ["O", 0.252, 0.3808, 0.8573], ["O", 0.5089, 0.902, 0.7247], ["La", 0.0858, 0.2861, 0.8157], ["O", 0.3692, 0.6608, 0.6674], ["Ti", 0.1827, 0.5111, 0.7515], ["Ti", 0.6521, 0.1424, 0.8139], ["O", 0.623, 0.3028, 0.816], ["O", 0.3891, 0.6057, 0.753], ["Ti", 0.8247, 0.4797, 0.6918], ["O", 0.4953, 0.6898, 0.8389], ["N", 0.3125, 0.308, 0.9094], ["O", 0.6633, 0.2113, 0.7647], ["O", 0.1617, 0.8533, 0.6667], ["La", 0.3191, 0.0729, 0.7948], ["Ti", 0.4983, 0.3539, 0.935], ["Ti", 0.1483, 0.3722, 0.8936], ["O", 0.4313, 0.4485, 0.7159], ["La", 0.7485, 0.4202, 0.8643], ["O", 0.1523, 0.3224, 0.6631], ["Ti", 0.8615, 0.151, 0.8766], ["Ti", 0.9872, 0.0171, 0.7502], ["N", 0.9985, 0.1707, 0.9109], ["O", 0.1249, 0.8303, 0.8042], ["N", 0.541, 0.7014, 0.8994], ["O", 0.9903, 0.667, 0.9149], ["O", 0.8634, 0.8635, 0.9124], ["N", 0.208, 0.5852, 0.801]]}, "definitions": "The barrier for holes is the channel's valence edge less the insulator's, and that for electrons is the insulator's conduction edge less the channel's. By our own rule, the glass's valence edge passes over one filled level for every 20 anions, which in oxides usually puts it 0.2 to 0.7 eV under the highest, and with nitrogen can put it further. Its conduction edge passes over up to as many empty levels that are spread over fewer than ten atoms.", "run_times": ["r²SCAN and HSE06 on the channel's crystal (8 atoms): 8 s on 16 vCPUs (Intel Xeon).", "melt, quench and vibrations of the glass with PET-MAD, 6 runs (106 atoms): 1,909 to 2,407 s each on 4 vCPUs (AMD EPYC).", "r²SCAN relaxation of the glass in the DFT code, 6 runs (106 atoms): 235 to 516 s each on 16 vCPUs (Intel Xeon).", "levels of the glass in the DFT code, once with HSE06 and twice with dielectric-dependent PBE0, 6 runs (106 atoms): 473 to 537 s each on 16 vCPUs (Intel Xeon).", "melt and quench of the insulator on the channel with PET-MAD, 10 runs (274 atoms): 665 to 1,667 s each on 16 vCPUs (AMD EPYC, Intel Xeon).", "r²SCAN relaxation of the stack in the DFT code, 10 runs (370 atoms): 268 to 507 s each on 16 vCPUs (Intel Xeon)."]}